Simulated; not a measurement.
{"formula": "CaNiSi", "space_group": "C2/m", "property": "orbital make-up of the electronic states", "method": {"name": "r²SCAN, with Löwdin's projections of the states", "program": "our DFT code", "known_error": "In our tests on 61 crystals, our DFT code and VASP agreed within 0.05 eV on a centre and 1 point on a share nine times in ten, but another choice of orbitals often changes a share by 10 to 60% of itself, and typically moves a centre by 0.1 eV, or by 0.3 for an early metal's d and 0.7 for a metal's p."}, "notes": ["Our DFT code projects the states on free atoms' orbitals, made orthogonal by Löwdin's method, and our own script averages over energy, so counts and shares are approximate.", "A shell's centre is the mean energy of the middle 80% of its filled states, over all its element's atoms, and its marks are the means around their 10% and 90% points. Its count includes its share of the bonds, so a formally empty shell has one too.", "Energies are from the Fermi level, and states are counted down to −12 eV, or −17 for Si 3p. A shell may have gaps between its marks, so its centre is a mean and needn't be a level. Weight in a distant band can pull a mark far out, and the centre too.", "Densities of states are of both spins, and are converged to about 5%, except beside narrow peaks and in dips. Those at the Fermi level are averaged over about 0.1 eV, so beside a steep edge they take in its tail.", "The rest of the states lies in shells that aren't named, such as most elements' outer s, or in no orbital, as between the atoms. Most metals' empty p shells aren't projected on, so their neighbours' counts and shares take in part of that weight.", "The empty d shell of Ca is projected on for the shares, and not for the counts.", "The d shell of Ca is wide enough to take in part of the neighbours' states, so its weight at the Fermi level can be too high."], "values": {"filled_shells": {"Ni 3d": {"electrons_per_atom": 9.0, "centre_eV": -2.12, "lower_mark_eV": -3.6, "upper_mark_eV": -1.1}, "Si 3p": {"electrons_per_atom": 3.5, "centre_eV": -3.13, "lower_mark_eV": -5.5, "upper_mark_eV": -0.8}}, "states_at_the_fermi_level_per_eV_per_atom": 0.51, "mean_states_per_eV_per_atom_in_ranges_from_the_fermi_level": {"−1.5 to 0 eV": 0.68, "−0.3 to 0 eV": 0.37, "0 to 0.3 eV": 0.56, "0 to 1.5 eV": 0.49}, "shares_at_the_fermi_level_percent": {"Ni 3d": 32, "Ca 3d": 28, "Si 3p": 24, "the rest": 16}, "states_at_the_fermi_level_per_eV_per_atom_of_its_element": {"Ca 3d": 0.44, "Ni 3d": 0.48, "Si 3p": 0.36}}, "structure": {"cell": {"a": 10.485, "b": 4.034, "c": 7.003, "beta": 130.37}, "sites": [["Ca", "4i", 0.0598, 0, 0.3268], ["Ni", "4i", 0.2668, 0, 0.1355], ["Si", "4i", 0.3425, 0, 0.8967]], "relaxed_in": "r²SCAN", "starting_structure": "a calculated one from the Alexandria database"}, "ground_state": {"method": "r²SCAN", "program": "our DFT code", "energy_above_hull_meV_per_atom": 56, "magnetic_order": "none"}, "notes_on_the_results": {"notes": ["Within 1.5 eV of the Fermi level the density of states, per eV and atom and averaged over about 0.1 eV, is highest (1.62) at the lower end of that range. Within 1.5 eV of the Fermi level it is lowest (0.30) at −0.85 eV.", "The remaining notes are on the crystal's structure and ground state.", "The crystal lies 56 meV per atom above another structure of this formula, one built by analogy with a form of CaPdSi, in space group P2_1/c."]}, "run_times": {"this_property": ["Our DFT code, r²SCAN single point with density of states, 2 runs (6 atoms, 10×10×10 k-mesh, 18×18×18 k-mesh for the density of states): 55 to 64 s each on 16 vCPUs (Intel Xeon).", "Of these, the runs added for the analysis of the shells (methods run: r²SCAN) used 17 vCPU-minutes.", "Of these, the runs added for the analysis of the Fermi level (methods run: r²SCAN) used 15 vCPU-minutes.", "A calculation may also rest on runs that weren't added for it."]}}